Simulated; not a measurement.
{"formula": "Y2N", "space_group": "R-3m", "property": "electron–phonon coupling and superconductivity", "method": {"name": "An attempt at harmonic phonons and their coupling to the electrons by linear response in r²SCAN, without spin–orbit coupling, and then at the isotropic Eliashberg equations, with an assumed μ* of 0.13, the conventional value (arXiv:cond-mat/9604124), which we take at the phonons' root mean square energy", "program": "dft", "known_error": "In our tests on 39 superconductors it gave 0.3 to 5.5 times the measured transition temperature, and typically 1.3 times, on 20 its λ was typically 1.5 times the value inferred from experiment, and a few metals that hardly superconduct, or don't, got transitions of up to 12 K."}, "notes": ["The second relaxation and the linear response have no dispersion forces."], "caution": "Some of these results are doubtful; see the notes after them.", "structure": {"cell": {"a": 3.509, "c": 17.685}, "sites": [["Y", "6c", 0, 0, 0.2585], ["N", "3a", 0, 0, 0]], "relaxed_in": "r²SCAN+rVV10", "starting_structure": "a calculated one from the Alexandria database"}, "values": {"electron_phonon_coupling_lambda": null, "superconducting_temperature_K": null}, "ground_state": {"method": "r²SCAN+rVV10", "program": "dft", "energy_above_hull_meV_per_atom": 81, "magnetic_order": "antiferromagnetic"}, "notes_on_the_results": {"notes": ["No value is given. The ground state has moments, which a run in PBEsol didn't keep, and this calculation is of the crystal without them.", "The run's numbers follow all the same. They may be far off.", "The DFT code relaxed the crystal again in r²SCAN, where its volume is 0.1% larger. Linear response gave its harmonic phonons and their coupling to the electrons, on a mesh that stands for a supercell 12 Å wide. The electrons' smearing of 0.4 eV, with which the phonons were calculated, can hide a weak charge-density wave. For the sums over the Fermi surface, the phonons and their coupling were interpolated onto a much denser mesh.", "Coupling: λ = 0.47, with 0.66 states per eV per atom at r²SCAN's Fermi level. The phonons that couple have a logarithmic mean of 22.6 meV and a root mean square of 28.1 meV, so λ⟨ω²⟩ = 373 meV². That product goes inversely as the mass of the atoms that move, so it weighs light atoms most, and compares the strength of scattering only between crystals of like masses. The highest phonon is 49.8 meV.", "Phonons under 21.6 meV give half of λ. By wavevector, the 39% of the zone that couples most strongly gives half. The three lowest of the 9 branches give 35%. By the atoms that move, Y gives 0.36 and N gives 0.11.", "Transition: the isotropic Eliashberg equations give 1.2 K with an assumed repulsion of μ* = 0.13 at the phonons' root mean square energy, 2.3 K with 0.10 and 0.58 K with 0.16. McMillan's formula gives 1.4 K, and Allen and Dynes's 1.5 K.", "The anisotropic equations, which let the gap vary over the Fermi surface as it can in a clean crystal, and follow the density of states away from the Fermi level, give 1.5 K. At a quarter of that temperature, the middle 90% of the states at the Fermi level have gaps of 0.15 to 0.28 meV, a spread of 56% of their mean.", "The coupling makes the electrons 1 + λ = 1.47 times as heavy, and with that their heat capacity over the temperature is γ = 6.82 mJ/(mol K²) per formula unit. The bands alone give a plasma energy of E = 3.4 eV and a Fermi speed of v = 0.38 × 10⁶ m/s, in the mean over directions. Without defects, the London penetration depth is then ħc√(1 + λ)/E = 70 nm. Mitrović's fit gives a superconducting gap of Δ = 0.189 meV for the isotropic transition, and so a coherence length of ħv/(πΔ(1 + λ)) = 285 nm.", "With an eighth of the points on the mesh for the Fermi surface, λ comes out within 1%, and the transition within 0.1 K. The full mesh's density of states is within 3% of the converged one. The phonons' own mesh wasn't refined. The phonons were calculated directly at none of the wavevectors that would double the primitive cell, so an instability there could be missed.", "The remaining notes are on the crystal's structure and ground state.", "Only some starts reach its moments, and DFT often gives such a metal moments that the real one lacks, so this one's may not be real."]}, "run_times": {"this_property": ["r²SCAN single point (3 atoms, 196 k-points): 7 s on 4 vCPUs (Intel Xeon).", "r²SCAN relaxation (3 atoms, 784 k-points, 5 steps): 8 s on 4 vCPUs (Intel Xeon).", "r²SCAN relaxation (3 atoms, 4,000 k-points, 3 steps): 11 s on 16 vCPUs (Intel Xeon).", "r²SCAN DFPT electron–phonon coupling with its ground state, Boltzmann resistivity and Eliashberg equations (3 atoms, 675 k-points, 25-point q-mesh, 25,000-point fine k- and q-mesh): 20 min on 16 vCPUs (Intel Xeon).", "Together these used 5.3 vCPU-hours."]}}